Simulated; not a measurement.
{"formula": "C6H4BrNO2Pb", "space_group": "C2/c", "property": "Bader charges", "method": {"name": "r²SCAN+rVV10, with Bader's analysis of the density", "program": "our DFT code", "known_error": "In our tests on over 100 crystals, our DFT code's and VASP's mean charges of an element differed by 0.01 e in the median, and by about 0.3 e at most, in perchlorates, where our DFT code's match a calculation with all the electrons."}, "notes": ["Sites are numbered by element in the order of the structure's list, and are given only where an element's atoms differ by 0.05 e or more.", "A Bader charge is not an oxidation state: in a salt it's usually smaller, and in an alloy it also counts how the atoms share the space.", "Our own script averages the atoms' charges, and gives any maximum of the density on a bond between two like atoms of a non-metal or metalloid to those atoms.", "The values leave out spin–orbit coupling.", "The remaining notes are on the crystal's structure and ground state.", "The gap in r²SCAN+rVV10 is typically 20 to 30% too narrow, by our tests."], "structure": {"cell": {"a": 11.644, "b": 17.179, "c": 7.674, "beta": 92.7}, "sites": [["N", "8f", 0.1941, 0.159, 0.2968], ["H", "8f", 0.0195, 0.1887, 0.9316], ["H", "8f", 0.0927, 0.0839, 0.4347], ["H", "8f", 0.1839, 0.354, 0.2967], ["H", "8f", 0.2158, 0.2568, 0.8327], ["Pb", "8f", 0.1813, 0.4473, 0.816], ["C", "8f", 0.0118, 0.3466, 0.5261], ["C", "8f", 0.0478, 0.2034, 0.4815], ["C", "8f", 0.0743, 0.2804, 0.4449], ["C", "8f", 0.11, 0.1445, 0.4064], ["C", "8f", 0.1603, 0.2952, 0.3303], ["C", "8f", 0.2171, 0.2334, 0.2576], ["O", "8f", 0.0594, 0.4126, 0.534], ["O", "8f", 0.0861, 0.3318, 0.9183], ["Br", "8f", 0.1602, 0.0614, 0.8815]], "relaxed_in": "r²SCAN+rVV10", "starting_structure": "a measured one from the Crystallography Open Database"}, "values": {"mean_charges_e": {"N": -1.34, "H": 0.12, "Pb": 1.33, "C": 0.45, "O": -1.27, "Br": -0.63}, "charges_of_unlike_sites_e": {"C1": 1.72, "C2": -0.01, "C3": -0.03, "C4": 0.51, "C5": -0.01, "C6": 0.52}, "mean_basin_volumes_Å3": {"N": 13.7, "H": 5.9, "Pb": 25.8, "C": 9.1, "O": 16.3, "Br": 40.2}}, "ground_state": {"method": "r²SCAN+rVV10", "program": "our DFT code", "energy_above_hull_meV_per_atom": 196, "magnetic_order": "none"}, "run_times": {"this_property": ["Our DFT code, r²SCAN+rVV10 single point with Bader charges (60 atoms, 64 k-points): 66 s on 16 vCPUs (AMD EPYC)."]}}